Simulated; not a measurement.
{"formula": "LiNbO2", "space_group": "P6_3/mmc", "property": "point defect", "of": {"defect": "O vacancy"}, "method": {"name": "DD-RSH-CAM supercell at one k-point, with the atoms held where r²SCAN left them after a search in PBEsol, and corrected for its size, with a higher spin's energy counted from its closed shell's by a second code", "program": "VASP 6.6.1, with our DFT code for the band gap and the permittivities, our DFT code for the energy of a higher spin against its closed shell, and pydefect 0.10.1 for the correction", "known_error": "Seven anion vacancies' levels were 0.2 eV from measured ones on average. None of those checks against measurement had a state whose energy was counted from its closed shell's by a second code, as one is here."}, "notes": ["Charges from +2 to −2 were calculated, in a supercell of 96 atoms whose images lie 10.1 Å apart. There, at one mean-value k-point, away from Γ, VASP relaxed ten defect structures with PBEsol, and then, with r²SCAN, the best at each charge that the defect held. A relaxation stops, often at its first step in the second functional, once it is predicted to gain under 4 meV more in the first or 8 meV in the second, and that gain is counted. One that runs out of steps may have up to 50 meV left. The size correction (after Kumagai and Oba) uses a static permittivity of 8.8 to 17.8 by axis.", "VASP then ran DD-RSH-CAM on three of the defect's structures and on the perfect cell, with the atoms held. Those are the states that were stable in r²SCAN or might become so, and the hybrid hasn't tested any other charge. The valence-band top is the perfect cell's highest level, moved by r²SCAN's step from its k-point to the true top, and the gap of 2.6 eV is DD-RSH-CAM's by our DFT code. DD-RSH-CAM's share of exact exchange falls from 100% at short range to 12% at long range, which is the inverse of the crystal's electronic permittivity, and is half way between at 0.3 Å. Where a band edge is made of d levels whose shell isn't full, DD-RSH-CAM's gap can be far too wide: by 1 to 3 eV in the monoxides from MnO to NiO (Liu et al., 2020, J. Phys.: Condens. Matter 32, 015502). In our tests it is 0.7 eV too wide in TiO₂, whose shell is empty, and in LiCoO₂, whose cobalt has no moment, it is 6.5 eV where HSE06 gives 4.2.", "The remaining notes are on the crystal's structure and ground state.", "The gap in r²SCAN is typically 20 to 30% too narrow, by our tests."], "caution": "Some of these results are doubtful; see the notes after them.", "structure": {"cell": {"a": 2.903, "c": 10.436}, "sites": [["Li", "2a", 0, 0, 0], ["Nb", "2c", "1/3", "2/3", 0.25], ["O", "4f", "1/3", "2/3", 0.6232]], "relaxed_in": "r²SCAN", "starting_structure": "a measured one from the Crystallography Open Database"}, "values": {"host_band_gap_eV": 2.58, "stable_charges": [0, -1, -2], "transition_levels": [{"charges": "0/-1", "above_valence_band_eV": 1.81, "below_conduction_band_eV": 0.77}, {"charges": "-1/-2", "above_valence_band_eV": 2.29, "below_conduction_band_eV": 0.3}]}, "ground_state": {"method": "r²SCAN", "program": "our DFT code", "energy_above_hull_meV_per_atom": 0, "magnetic_order": "none"}, "notes_on_the_results": {"notes": ["As the Fermi level rises through the gap, the defect's charge goes from 0 to −1, then −2. (0/−1) lies 1.81 eV above the valence-band top and 0.77 eV below the conduction-band bottom. (−1/−2) lies 2.29 eV above the valence-band top and 0.30 eV below the conduction-band bottom. No positive state was found to be stable in the gap.", "At a charge of 0, its 3 nearest Li (at first 2.11 Å away) move about 0.1 Å outwards, and its 3 nearest Nb (at first 2.14 Å away) move by under 0.05 Å on average. At a charge of −1, with one unpaired electron and 43% of the atoms' spin on one Nb, its 3 nearest Li (at first 2.11 Å away) move about 0.05 Å outwards, and its 3 nearest Nb (at first 2.14 Å away) move by under 0.05 Å on average. At a charge of −2, with two unpaired electrons and 71% of the atoms' spin on three Nb, its 3 nearest Li (at first 2.11 Å away) move by under 0.05 Å on average, and its 3 nearest Nb (at first 2.14 Å away) move by under 0.05 Å on average.", "Where a closed shell's last filled and first empty orbitals lay close in energy and were at least partly localised, our DFT code relaxed it in r²SCAN both without spin and as a triplet. For the charge of −2, where they lay 0.23 eV apart, the triplet was then relaxed in VASP too, and there it lies 0.02 eV lower than the closed shell, and so takes its place. So the spin at −2 is unsure in r²SCAN. Our DFT code then ran DD-RSH-CAM on both spins, each held at its own structure in r²SCAN. The higher spin's energy is VASP's for the closed shell plus our DFT code's difference, and its atoms' spins are our DFT code's, by Hirshfeld's partition. In DD-RSH-CAM the triplet at −2 is 0.10 eV lower than the closed shell, and takes its place. That is too near for DD-RSH-CAM to settle the spin. No state with opposed spins and no net moment was sought.", "At a charge of −2, DD-RSH-CAM leaves a force of 0.7 eV/Å, net of any in the perfect cell, on an atom, so that state might gain up to some tenths of an eV by relaxing.", "That near the conduction-band bottom, and at so high a charge, (−1/−2) may not lie in the gap at all, given the error of the correction for the cell's size.", "Each charge's spin was chosen in PBEsol, unless a triplet was run as above, and at a k-point that splits degenerate levels, so a higher one may be the true one."]}, "run_times": {"this_property": ["Our DFT code, r²SCAN DFPT permittivity and Born charges with their ground state (8 atoms, 243 k-points, 400-point k-mesh for the field's response in a reduced basis): 2.2 min on 4 vCPUs (Intel Xeon).", "Our DFT code, RPA@r²SCAN dielectric matrix at one q-point with its ground state (8 atoms, 9 k-points, 684 empty bands, 150 eV screening cutoff): 5 s on 4 vCPUs (AMD EPYC).", "Our DFT code, DD-RSH-CAM single point (8 atoms, 192 k-points): 10 s on 16 vCPUs (AMD EPYC).", "Our DFT code, DD-RSH-CAM's screened stand-in single point with band energies (8 atoms, 192 k-points, bands at 2 k-points): 25 s on 16 vCPUs (AMD EPYC).", "Our DFT code, r²SCAN single point (8 atoms, 192 k-points): 3 s on 4 vCPUs (Intel Xeon).", "Our DFT code, HSE06 single point with band energies (8 atoms, 192 k-points, bands at 2 k-points): 14 s on 16 vCPUs (AMD EPYC).", "Our DFT code, r²SCAN single point with band energies (8 atoms, 300 k-points, bands at 4 k-points): 3 s on 4 vCPUs (Intel Xeon).", "Our DFT code, r²SCAN DFPT Γ-point phonons, permittivity and Born charges with their ground state (8 atoms, 243 k-points, 400-point k-mesh for the field's response in a reduced basis): 27 s on 16 vCPUs (AMD EPYC).", "pydefect, finite-size charge corrections, 15 runs: 2 to 4 s each on 4 vCPUs, summing to 32 s.", "Our DFT code, r²SCAN relaxation of a supercell's atoms, to compare its spins, 2 runs (95 atoms, 1 k-point): 2.3 min (2 steps) and 10 min (spin-polarised, 4 steps) on 4 vCPUs (Intel Xeon).", "Our DFT code, DD-RSH-CAM single point of a supercell, to compare its spins, 2 runs (95 atoms, 1 k-point): 6.9 min (spin-polarised) and 10 min on 4 vCPUs (Intel Xeon).", "Its runs, timed or not, include those on the perfect crystal, and the semilocal search for the defect's structures."]}}